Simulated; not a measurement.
{"formula": "CdI2", "space_group": "P3m1", "property": "Bader charges", "method": {"name": "r²SCAN+rVV10, with Bader's analysis of the density", "program": "our DFT code", "known_error": "In our tests on over 100 crystals, our DFT code's and VASP's mean charges of an element differed by 0.01 e in the median, and by about 0.3 e at most, in perchlorates, where our DFT code's match a calculation with all the electrons."}, "notes": ["A Bader charge is not an oxidation state: in a salt it's usually smaller, and in an alloy it also counts how the atoms share the space.", "Our own script averages the atoms' charges, and gives any maximum of the density on a bond between two like atoms of a non-metal or metalloid to those atoms.", "The values leave out spin–orbit coupling.", "The remaining notes are on the crystal's structure and ground state.", "The gap of a halide in r²SCAN+rVV10 is typically 25 to 35% too narrow, by our tests.", "With spin–orbit coupling a gap in r²SCAN+rVV10 is usually too narrow, so it needn't be nearer the real one than the gap without."], "caution": "The crystal's structure or ground state is in some doubt; see the notes after the results.", "structure": {"cell": {"a": 4.246, "c": 34.468}, "sites": [["Cd", "1a", 0, 0, 0], ["Cd", "1a", 0, 0, 0.2001], ["Cd", "1a", 0, 0, 0.6], ["Cd", "1b", "1/3", "2/3", 0.4001], ["Cd", "1b", "1/3", "2/3", 0.8], ["I", "1a", 0, 0, 0.45], ["I", "1a", 0, 0, 0.8499], ["I", "1b", "1/3", "2/3", 0.0499], ["I", "1b", "1/3", "2/3", 0.25], ["I", "1b", "1/3", "2/3", 0.6499], ["I", "1c", "2/3", "1/3", 0.1502], ["I", "1c", "2/3", "1/3", 0.3502], ["I", "1c", "2/3", "1/3", 0.5501], ["I", "1c", "2/3", "1/3", 0.7501], ["I", "1c", "2/3", "1/3", 0.9501]], "relaxed_in": "r²SCAN+rVV10", "starting_structure": "a calculated one from the Materials Project"}, "values": {"mean_charges_e": {"Cd": 0.9, "I": -0.45}, "mean_basin_volumes_Å3": {"Cd": 18.6, "I": 44.4}}, "ground_state": {"method": "r²SCAN+rVV10", "program": "our DFT code", "energy_above_hull_meV_per_atom": 0, "magnetic_order": "none"}, "notes_on_the_results": {"notes": ["The remaining notes are on the crystal's structure and ground state.", "The ground state's band edges weren't searched for again with spin–orbit coupling, so its gap with that may be too wide."]}, "run_times": {"this_property": ["Our DFT code, r²SCAN+rVV10 single point with Bader charges (15 atoms, 144 k-points): 20 s on 16 vCPUs (AMD EPYC)."]}}